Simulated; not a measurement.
{"material": "amorphous SiO₂/largely crystalline HfO₂ with an oxide layer of 75% Pm and 25% Sn", "family": "dipole layers between amorphous silica and largely crystalline hafnia", "design": {"dopant": "Sn", "codopant": "Pm", "share": 75}, "added_cations_1e14_per_cm2": {"Pm": 5.44, "Sn": 1.81}, "method": "Learned potentials made this structure. NEP89 quenched the two films, and PET-MAD relaxed them, and then, with every mass set to 25 u, melted the middle of the stack at 5000 K, held it at 3200 K for 4.5 ps, cooled it to 1400 K in 9 ps and then to 100 K, and relaxed it. r²SCAN in our DFT code at 500 eV (PAW, Γ point, dipole correction) then relaxed it for up to 12 steps, towards 0.12 eV/Å. Atoms tagged 0 stayed where the potentials put them, and those tagged 2 moved as one body. The undoped stacks' and crystalline oxides' values were calculated beforehand in our DFT code, with the same PAW files. A threshold shift is the vacuum step of a blank, which is the same stack with a layer of HfO₂, less this stack's. The learned potential is poor for open 4f shells, so it melted La in place of Pm, and only the DFT relaxation tells the two apart. There Pm is trivalent, with its 4f electrons held in the core, so their levels are left out of the gap.", "check_against_measurements": "This method missed its check: for six elements, differences between mean shifts were 0.32 V off, where 0.25 was allowed and predicting no change gives 0.44. That supports a large change's direction, and not its size. The other quantities are unchecked. No measured shift was compared for Pm. No measured shift was compared for Sn.", "limits": "There is no silicon channel, gate metal or fixed charge, and the layer was put at the interface by hand. The potentials have no explicit long-range electrostatics. PET-MAD's energies favour large dipoles more than r²SCAN's do, so it probably exaggerates differences between layers. The slab's free faces can set its gap. The melt's height is fixed by an assumed volume for each oxide, which the added thickness mostly repeats.", "note": "This is one small glass. Its step scatters from glass to glass by 0.6 to 1.2 V, depending on the layer, so only the mean of many is a prediction. A state's shares are as our DFT code divides it among the atoms, and another division would give other shares.", "caution": "Some of these results are doubtful; see the notes after them.", "zero_of_the_shifts": "The blank only adds HfO₂ to HfO₂, which should shift nothing, yet its vacuum step lies 0.26 ± 0.05 V from that of the stack with no layer, for an unknown cause. So the zero of these shifts is unsure by about that much, and those from the blank were mostly more negative than the measured ones.", "threshold_shift_of_all_cells_V": {"mean": -0.425, "standard_error": 0.08, "cells": 123, "mean_from_the_stack_with_no_layer": -0.168}, "r2SCAN": {"vacuum_step_hafnia_less_silica_eV": -1.792, "slab_gap_eV": 3.519, "highest_filled_state_shares": {"O": 0.93, "Si": 0.0, "Hf": 0.07, "Pm": 0.0, "Sn": 0.0}, "lowest_empty_state_shares": {"O": 0.56, "Si": 0.0, "Hf": 0.11, "Pm": 0.09, "Sn": 0.24}, "threshold_shift_V": 0.148, "largest_force_left_eV_per_angstrom": 0.063, "dopants": {"Pm": {"effective_coordination_number": 5.37, "oxygen_bond_angstrom": 2.381, "share_of_its_oxygens_on_Si": 0.2, "share_of_its_oxygens_on_Hf": 0.8}, "Sn": {"effective_coordination_number": 5.64, "oxygen_bond_angstrom": 2.079, "share_of_its_oxygens_on_Si": 0.0, "share_of_its_oxygens_on_Hf": 0.9}}, "Si_O_Si_bridges": 45, "oxygens_on_one_Si": 7, "O_O_bonds": 0}, "structure_from_the_learned_potentials": {"cell_angstrom": [10.5, 10.5, 29.0], "elements": "O Si Si O O Si Si O O Si O O Si O O O O O Si O O O O O O O O O Si O O Si O O O Si Si O O O Si O O O Si O O Si O O Si Si Si O Si O O O O Si O O Si Si Si O Si Si O O O O O O Hf O Hf Hf O O O O Hf Hf O Hf O O O O O O Hf Hf O O Hf Hf O O Hf O O Hf Hf O O O O Hf Hf O O Hf O O Hf O O O O O Hf O O Hf O Hf O Hf O O O O Hf O O O Hf O O O O Hf Pm Sn O O Sn O Pm O Pm O O O O O Pm Pm O Pm O O O", "tags": "011101000001011010001111010101010000000011110111101000111001010111011001112211222121221112221211221122122221111211211122121212111222221211221121111111111111111111111", "positions_angstrom": [[0.079, 10.281, 7.634], [6.803, 2.011, 13.041], [7.092, 5.796, 10.735], [1.071, 3.628, 9.814], [1.404, 2.57, 7.43], [6.786, 3.32, 9.077], [5.028, 10.358, 6.999], [2.867, 2.865, 5.32], [10.083, 4.404, 7.654], [9.795, 4.608, 6.043], [2.537, 8.238, 8.403], [5.419, 2.421, 12.252], [1.362, 2.436, 5.809], [8.401, 8.67, 12.104], [3.104, 2.878, 10.986], [9.0, 10.304, 5.475], [8.16, 5.241, 11.77], [5.268, 10.115, 8.578], [1.043, 3.939, 8.23], [8.203, 4.44, 5.691], [8.783, 9.202, 9.35], [5.662, 6.06, 11.529], [8.116, 1.611, 12.112], [0.931, 8.987, 10.245], [4.459, 1.349, 6.695], [0.256, 10.24, 12.534], [0.972, 0.906, 5.419], [4.497, 8.229, 10.365], [0.024, 10.211, 5.997], [1.288, 4.871, 12.104], [4.045, 9.175, 6.466], [4.52, 2.086, 10.909], [6.815, 3.069, 7.474], [0.403, 8.743, 5.476], [2.076, 5.134, 7.835], [9.358, 0.05, 8.687], [3.682, 5.298, 8.057], [0.218, 3.483, 5.282], [10.279, 6.094, 5.593], [7.656, 1.917, 5.356], [4.372, 6.664, 10.784], [0.73, 7.483, 12.377], [6.715, 4.892, 9.432], [1.898, 2.781, 13.098], [0.621, 7.326, 6.216], [3.963, 5.618, 9.619], [6.466, 0.659, 13.905], [5.1, 9.734, 10.126], [6.596, 9.734, 10.715], [2.228, 7.192, 6.005], [1.1, 9.077, 11.902], [4.264, 2.882, 6.166], [7.805, 0.562, 6.22], [8.265, 0.832, 7.765], [9.095, 2.085, 10.864], [5.482, 2.542, 9.674], [7.464, 7.23, 10.089], [6.435, 10.212, 6.216], [4.238, 3.925, 7.424], [1.548, 6.36, 11.55], [4.31, 6.599, 7.304], [1.235, 6.492, 9.989], [3.308, 7.849, 7.014], [1.473, 3.278, 11.437], [1.131, 7.848, 9.083], [9.782, 0.958, 9.943], [7.058, 3.302, 5.904], [7.859, 8.706, 10.592], [3.169, 6.524, 11.917], [5.545, 3.432, 5.287], [0.199, 7.421, 7.8], [8.145, 2.877, 9.846], [9.344, 7.061, 20.075], [6.935, 1.98, 16.573], [4.24, 3.628, 22.192], [0.358, 3.63, 23.667], [2.995, 8.665, 19.499], [3.834, 8.695, 13.922], [5.656, 5.383, 21.709], [3.126, 5.378, 21.904], [2.8, 0.126, 23.715], [2.146, 2.218, 17.055], [6.904, 1.877, 23.293], [0.328, 5.7, 19.483], [8.377, 5.378, 21.905], [6.905, 8.876, 23.293], [4.482, 3.559, 15.782], [9.503, 0.2, 20.114], [4.095, 0.031, 20.097], [8.049, 7.126, 23.716], [5.609, 3.631, 23.664], [5.653, 1.88, 21.707], [0.23, 3.735, 16.949], [1.655, 8.875, 23.294], [9.949, 2.177, 17.973], [3.492, 7.028, 14.998], [1.654, 5.376, 23.295], [4.241, 7.128, 22.194], [8.951, 10.366, 14.775], [9.263, 9.057, 17.731], [1.654, 1.877, 23.292], [0.359, 0.13, 23.666], [7.12, 0.22, 19.171], [9.492, 3.628, 22.192], [9.491, 7.129, 22.193], [0.358, 7.132, 23.669], [0.404, 1.881, 21.709], [8.694, 7.766, 14.797], [3.991, 2.941, 19.266], [9.968, 8.973, 15.925], [5.416, 1.38, 19.3], [3.127, 8.877, 21.905], [1.592, 7.129, 18.854], [6.469, 3.807, 15.907], [8.05, 0.126, 23.715], [9.425, 3.697, 20.129], [5.833, 0.483, 15.906], [1.835, 10.334, 18.65], [2.799, 7.124, 23.717], [3.126, 1.879, 21.903], [6.532, 4.903, 17.559], [8.376, 8.878, 21.904], [7.573, 9.159, 13.864], [2.8, 3.627, 23.718], [2.634, 9.198, 12.451], [9.49, 0.128, 22.191], [1.025, 10.354, 15.702], [2.629, 0.163, 16.838], [6.972, 7.575, 18.785], [4.24, 0.128, 22.192], [5.608, 0.132, 23.665], [0.406, 5.382, 21.71], [8.377, 1.879, 21.903], [5.608, 7.131, 23.668], [8.289, 8.942, 19.376], [0.405, 8.881, 21.709], [4.289, 0.465, 10.816], [4.169, 7.315, 20.12], [6.905, 5.376, 23.294], [5.655, 8.881, 21.71], [9.806, 5.243, 17.847], [4.595, 0.811, 17.512], [8.05, 3.626, 23.717], [8.585, 1.877, 19.395], [8.796, 5.502, 13.906], [3.353, 3.881, 17.571], [10.363, 2.688, 11.713], [3.924, 10.27, 15.174], [2.391, 6.872, 16.805], [3.404, 8.618, 17.467], [5.913, 7.103, 16.741], [3.935, 5.811, 17.57], [10.492, 1.432, 13.979], [9.941, 3.673, 15.16], [7.199, 3.233, 14.003], [1.957, 4.795, 16.137], [5.676, 8.469, 13.464], [6.848, 2.863, 19.456], [1.572, 1.842, 19.622], [3.072, 4.469, 14.022], [0.777, 7.487, 15.927], [7.249, 5.309, 19.626], [6.855, 5.638, 15.078], [6.638, 9.252, 15.956], [1.563, 4.171, 18.77]]}, "structure_after_r2SCAN": {"cell_angstrom": [10.5, 10.5, 29.0], "elements": "O Si Si O O Si Si O O Si O O Si O O O O O Si O O O O O O O O O Si O O Si O O O Si Si O O O Si O O O Si O O Si O O Si Si Si O Si O O O O Si O O Si Si Si O Si Si O O O O O O Hf O Hf Hf O O O O Hf Hf O Hf O O O O O O Hf Hf O O Hf Hf O O Hf O O Hf Hf O O O O Hf Hf O O Hf O O Hf O O O O O Hf O O Hf O Hf O Hf O O O O Hf O O O Hf O O O O Hf Pm Sn O O Sn O Pm O Pm O O O O O Pm Pm O Pm O O O", "tags": "011101000001011010001111010101010000000011110111101000111001010111011001112211222121221112221211221122122221111211211122121212111222221211221121111111111111111111111", "positions_angstrom": [[0.079, 10.281, 7.634], [6.774, 1.924, 12.945], [7.069, 5.801, 10.669], [1.051, 3.612, 9.81], [1.404, 2.57, 7.43], [6.738, 3.307, 9.065], [5.028, 10.358, 6.999], [2.867, 2.865, 5.32], [10.083, 4.404, 7.654], [9.795, 4.608, 6.043], [2.537, 8.238, 8.403], [5.404, 2.409, 12.192], [1.362, 2.436, 5.809], [8.428, 8.584, 11.966], [3.081, 2.878, 11.003], [9.0, 10.304, 5.475], [8.169, 5.27, 11.679], [5.268, 10.115, 8.578], [1.043, 3.939, 8.23], [8.203, 4.44, 5.691], [8.741, 9.197, 9.276], [5.657, 6.035, 11.498], [8.096, 1.514, 12.049], [0.837, 8.977, 10.169], [4.459, 1.349, 6.695], [0.174, 10.23, 12.408], [0.972, 0.906, 5.419], [4.482, 8.217, 10.331], [0.024, 10.211, 5.997], [1.327, 4.858, 12.089], [4.045, 9.175, 6.466], [4.477, 2.07, 10.871], [6.815, 3.069, 7.474], [0.403, 8.743, 5.476], [2.076, 5.134, 7.835], [9.358, 0.05, 8.687], [3.682, 5.298, 8.057], [0.218, 3.483, 5.282], [10.279, 6.094, 5.593], [7.656, 1.917, 5.356], [4.371, 6.66, 10.766], [0.706, 7.481, 12.33], [6.671, 4.878, 9.392], [1.796, 2.697, 13.062], [0.621, 7.326, 6.216], [3.942, 5.603, 9.623], [6.386, 0.574, 13.778], [5.081, 9.726, 10.116], [6.582, 9.726, 10.701], [2.228, 7.192, 6.005], [1.032, 9.069, 11.809], [4.264, 2.882, 6.166], [7.805, 0.562, 6.22], [8.265, 0.832, 7.765], [9.06, 2.071, 10.825], [5.424, 2.528, 9.629], [7.366, 7.228, 9.968], [6.435, 10.212, 6.216], [4.238, 3.925, 7.424], [1.551, 6.358, 11.542], [4.31, 6.599, 7.304], [1.273, 6.482, 9.978], [3.308, 7.849, 7.014], [1.425, 3.254, 11.433], [1.132, 7.828, 9.064], [9.794, 0.969, 9.921], [7.058, 3.302, 5.904], [7.819, 8.678, 10.492], [3.177, 6.548, 11.923], [5.545, 3.432, 5.287], [0.199, 7.421, 7.8], [8.086, 2.859, 9.841], [9.175, 6.878, 19.698], [6.855, 1.825, 16.45], [4.098, 3.461, 21.795], [0.216, 3.464, 23.27], [2.843, 8.55, 19.176], [3.78, 8.547, 13.697], [5.513, 5.216, 21.312], [2.984, 5.21, 21.507], [2.658, -0.041, 23.318], [2.056, 2.136, 16.811], [6.762, 1.71, 22.896], [0.186, 5.561, 19.116], [8.235, 5.211, 21.508], [6.762, 8.709, 22.896], [4.402, 3.424, 15.573], [9.322, 0.05, 19.732], [3.979, -0.126, 19.733], [7.907, 6.959, 23.32], [5.467, 3.464, 23.268], [5.511, 1.714, 21.31], [0.174, 3.586, 16.639], [1.513, 8.708, 22.897], [9.922, 2.021, 17.673], [3.554, 6.863, 14.813], [1.512, 5.21, 22.898], [4.099, 6.961, 21.797], [8.829, 10.255, 14.577], [9.176, 8.87, 17.427], [1.512, 1.71, 22.896], [0.217, -0.037, 23.269], [6.959, 0.068, 18.788], [9.35, 3.461, 21.796], [9.349, 6.962, 21.796], [0.216, 6.965, 23.272], [0.262, 1.714, 21.312], [8.634, 7.617, 14.569], [3.83, 2.827, 19.06], [9.915, 8.869, 15.637], [5.303, 1.276, 19.004], [2.985, 8.71, 21.508], [1.435, 6.997, 18.497], [6.376, 3.655, 15.749], [7.908, -0.041, 23.318], [9.256, 3.576, 19.732], [5.762, 0.291, 15.728], [1.715, 10.251, 18.342], [2.657, 6.957, 23.32], [2.984, 1.712, 21.507], [6.336, 4.764, 17.354], [8.234, 8.711, 21.508], [7.5, 9.016, 13.673], [2.658, 3.46, 23.321], [2.574, 9.21, 12.298], [9.348, -0.039, 21.794], [0.899, 10.355, 15.423], [2.53, 0.077, 16.539], [6.83, 7.379, 18.478], [4.098, -0.039, 21.795], [5.466, -0.035, 23.268], [0.263, 5.215, 21.313], [8.234, 1.712, 21.506], [5.466, 6.964, 23.271], [8.126, 8.772, 19.02], [0.263, 8.714, 21.312], [4.256, 0.452, 10.796], [3.987, 7.158, 19.75], [6.763, 5.21, 22.897], [5.513, 8.714, 21.313], [9.706, 5.102, 17.462], [4.448, 0.764, 17.226], [7.908, 3.46, 23.32], [8.439, 1.72, 18.972], [8.656, 5.353, 13.819], [3.259, 3.777, 17.346], [10.286, 2.715, 11.693], [3.868, 10.125, 14.942], [2.322, 6.758, 16.514], [3.292, 8.524, 17.166], [5.743, 6.897, 16.51], [3.818, 5.69, 17.344], [10.359, 1.361, 13.814], [9.83, 3.544, 14.89], [7.214, 3.138, 13.896], [1.877, 4.689, 15.856], [5.6, 8.418, 13.181], [6.725, 2.754, 19.165], [1.467, 1.744, 19.266], [3.05, 4.364, 13.877], [0.801, 7.455, 15.555], [7.16, 5.163, 19.335], [6.724, 5.511, 14.922], [6.486, 9.023, 15.756], [1.451, 4.038, 18.496]]}, "notes_on_the_results": {"known_limit": "Where our DFT code holds a lanthanide's 4f shell in the core, it uses pslibrary's PAW files with an added f projector. That projector was set by agreement with VASP, so a repeat in VASP isn't wholly independent. "}, "run_times": ["melt and quench of 2 cells with the learned potential PET-MAD, 64 runs (165 atoms): 2,199 to 6,314 s each on 4 vCPUs (AMD EPYC, Intel Xeon).", "r²SCAN relaxation in our DFT code, 126 runs (165 atoms): 157 to 1,215 s each on 16 vCPUs (AMD EPYC, Intel Xeon).", "HSE06 single point in our DFT code, 4 runs (165 atoms): 413 to 1,012 s each on 16 vCPUs (AMD EPYC, Intel Xeon)."]}